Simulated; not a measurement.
{"formula": "AlN", "space_group": "F-43m", "property": "relaxed structure and ground state", "method": {"name": "PBE0", "program": "dft", "in_general": "The crystal is relaxed with density functional theory in a plane-wave PAW code, using PBE0, a hybrid functional with a quarter of exact exchange, with spin. DFT starts from a learned potential's guess (PET-MAD or PET-OMat) where that lies near the starting structure, and from the starting structure too where the guess goes far. A few collinear magnetic orders are tried wherever a moment survives, and the relaxation keeps the starting symmetry unless such an order lowers it. All this is at 0 K, for perfectly ordered crystals, without zero-point energy, spin–orbit coupling, a Hubbard U or long-range dispersion forces. Here r²SCAN relaxes each crystal first and searches its magnetic orders. PBE0 then relaxes it again on a coarser k-mesh, and its energy is corrected to the usual mesh by the change that r²SCAN shows between the two. In HSE06, where we tested it, that leaves an error of about 2 meV per atom in an insulator, and up to 20 in a metal. Where both functionals give a crystal no moments and a gap of over 0.15 eV, and r²SCAN shows that the coarser mesh displaces its structure, that is corrected in the same way."}, "structure": {"cell": {"a": 4.365}, "sites": [["Al", "4a", 0, 0, 0], ["N", "4c", 0.25, 0.25, 0.25]], "relaxed_in": "PBE0", "starting_structure": "a calculated one from the Materials Cloud three-dimensional crystals database, as copied in the data set Massive Atomic Diversity", "before_relaxation": {"space_group": "F-43m", "cell": {"a": 4.378}, "sites": [["Al", "4a", 0, 0, 0], ["N", "4c", 0.25, 0.25, 0.25]]}}, "values": {"volume_Å3_per_atom": 10.39, "density_g_per_cm3": 3.27, "formation_energy_eV_per_atom": -1.498, "band_gap_eV": 5.29, "least_direct_gap_eV": 6.31, "magnetic_order": "none"}, "notes_on_the_results": {"notes": ["Relaxed AlN: space group F-43m, 2 atoms in the primitive cell, 10.39 Å³ per atom, 3.27 g/cm³", "Neighbours: Al has 4 N at 1.89 Å [AlN₄ tetrahedron]. N has 4 Al at 1.89 Å. The shortest Al–Al distance is 3.09 Å.", "Formation energy: −1.498 eV per atom, from fcc Al (space group Fm-3m) and N₂ molecules.", "Magnetism: no moments.", "r²SCAN had relaxed the crystal to 10.43 Å³ per atom.", "Band gap (PBE0): 5.29 eV, indirect, from Γ to X. The least direct gap is 6.31 eV, at Γ. On this structure r²SCAN's gap is 3.94 eV, and its least direct gap is 4.87 eV."]}, "run_times": {"this_calculation": ["r²SCAN single point, 4 runs (2 atoms): from 1 s (12×12×12 k-mesh) to 3 s (432 k-points, spin-polarised) on 4 vCPUs, summing to 7 s.", "r²SCAN relaxation (2 atoms, 432 k-points, 4 steps): 4 s on 4 vCPUs (Intel Xeon).", "PBE0 relaxation (2 atoms, 5×5×5 k-mesh, 4 steps): 4 s on 16 vCPUs (Intel Xeon).", "r²SCAN single point with band energies, 3 runs (2 atoms, 432 k-points): from 1 s (bands at 18 k-points) to 3 s (bands at 96 k-points) on 4 vCPUs (Intel Xeon), summing to 6 s.", "PBE0 single point with band energies (2 atoms, 6×6×6 k-mesh, bands at 1 k-point): 9 s on 16 vCPUs (AMD EPYC).", "Together these used 4.6 vCPU-minutes."]}}